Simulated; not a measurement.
{"formula": "Sc5Mo2", "space_group": "I4/mmm", "property": "plasma frequency and Fermi velocity", "method": {"name": "r²SCAN", "program": "The DFT code and BoltzTraP2 26.3.1", "known_error": "In our tests on 28 metals, its plasma frequencies missed the measured ones by 13% in the median and were mostly too high, most of all in the magnets Fe and FeSn, at 1.7 and 2.6 times the measured."}, "notes": ["BoltzTraP2 interpolated the bands from 1248 irreducible k-points. The sums over the Fermi surface are at 300 K, without spin–orbit coupling. The plasma frequency is Drude's, unscreened. All electrons are taken to have one mean free path λ, which isn't calculated. Correlations that make electrons heavier are left out.", "These are the figures of the magnetic order that is given, and can change much with that order.", "The remaining notes are on the crystal's structure and ground state.", "r²SCAN can give a metal moments that are too large, or that the real one lacks, and can choose the wrong order."], "caution": "The crystal's structure or ground state is in some doubt; see the notes after the results.", "structure": {"cell": {"a": 3.235, "c": 29.313}, "sites": [["Sc", "2a", 0, 0, 0], ["Sc", "4e", 0, 0, 0.1659], ["Sc", "4e", 0, 0, 0.4207], ["Mo", "4e", 0, 0, 0.2735]], "relaxed_in": "r²SCAN", "starting_structure": "a calculated one from the Alexandria database"}, "values": {"plasma_frequency_eV": 2.26, "rms_fermi_velocity_1e5_m_per_s": 2.69, "resistivity_times_mean_free_path_1e-16_ohm_m2": 27.6, "lowest_plasma_frequency_eV": 0.62, "highest_plasma_frequency_eV": 2.73, "resistivity_times_mean_free_path_along_best_axis_1e-16_ohm_m2": 19.0, "resistivity_times_mean_free_path_along_worst_axis_1e-16_ohm_m2": 281}, "ground_state": {"method": "r²SCAN", "program": "dft", "energy_above_hull_meV_per_atom": 50, "magnetic_order": "antiferromagnetic", "kind_of_order_is_decided_in_this_method": false}, "notes_on_the_results": {"notes": ["The plasma frequency is 2.73 eV in the ab plane and 0.62 along c, with a root mean square of 2.26. On their own k-mesh, these sums have 0.59 states per eV and atom at the Fermi level.", "The resistivity times λ is 19.0 × 10⁻¹⁶ Ω m² in the ab plane and 281 along c, with a harmonic mean of 27.6.", "The remaining notes are on the crystal's structure and ground state.", "The magnetic order is undecided, since the lowest states are too close to rank with confidence."]}, "run_times": {"this_property": ["r²SCAN single point with band energies, 11 runs (14 atoms, 288 k-points, spin-polarised): from 21 s (bands at 42 k-points) to 74 s (bands at 480 k-points) on 16 vCPUs (AMD EPYC), summing to 8.4 min.", "BoltzTraP2, band interpolation and Boltzmann transport, 5 runs (14 atoms, 32 bands): from 4 s (208 irreducible k-points) to 25 s (1,248 irreducible k-points) on 4 vCPUs (AMD EPYC), summing to 51 s.", "Together these used 2.3 vCPU-hours."]}}